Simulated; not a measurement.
{"formula": "Mg(NH3)2I2", "space_group": "C2/m", "property": "relaxed structure and formation energy", "method": {"name": "r²SCAN+rVV10", "program": "dft", "known_error": "On molecular and organic crystals with hydrogen in our tests, none with a Hubbard U, it put 14 formation energies 0.1 eV per atom below their measured enthalpies, and made volumes 5% too small, on average. Its competing phases and elements may have used any of our builds. Put on one zero, their energies agreed within 0.13 meV per atom in nine of ten, but about one magnetic run in fifty ended in another state."}, "notes": ["A learned potential took the relaxation's first steps, and DFT finished it. No distortion of lower symmetry was looked for, except any that an order of spins or orbitals brings, so the crystal may be unstable against one.", "The values with spin–orbit coupling rest on a further run, with no atom moved. All the others leave it out.", "The hull is built from a list of measured and predicted phases of these elements, in the same method. Most of those were relaxed by a learned potential and then loosely by DFT, which in a few left the potential's cell as it was.", "The formation energy leaves out zero-point energy, which matters with so much hydrogen, and in our tests those of compounds rich in N–H bonds lay 0.06 to 0.19 eV per atom below their measured enthalpies.", "A label such as H1 counts that element's sites, in the structure's order.", "The formation energy is relative to hcp Mg, N₂ molecules, H₂ molecules and solid I₂.", "Our list of phases has no other structure of this formula, so none was compared.", "The gap in r²SCAN+rVV10 is typically 20 to 30% too narrow, by our tests.", "With spin–orbit coupling a gap in r²SCAN+rVV10 is usually too narrow, so it needn't be nearer the real one than the gap without."], "values": {"formation_energy_eV_per_atom": -0.717, "energy_above_hull_meV_per_atom": 0, "cohesive_energy_eV_per_atom": 3.29, "band_gap_eV": 4.26, "gap_is_direct": false, "least_direct_gap_eV": 4.3, "density_g_per_cm3": 3.13, "volume_Å3_per_atom": 15.05, "magnetic_order": "none", "formation_energy_with_spin_orbit_eV_per_atom": -0.712, "band_gap_with_spin_orbit_eV": 4.11, "least_direct_gap_with_spin_orbit_eV": 4.11, "dimensions_of_bonding": 1, "is_polar": false, "nearest_neighbours_Å": {"N–H": 1.02, "Mg–N": 2.13, "H–I": 2.9}, "neighbours": {"Mg": "2 N at 2.13 Å (180° apart) and 4 I at 2.98 Å [MgN₂I₄ octahedron]", "N": "3 H at 1.02 Å and 1 Mg at 2.13 Å", "H1": "1 N at 1.02 Å, facing 2 I at 3.23 Å (N–H···I 126°, beyond van der Waals contact)", "H2": "1 N at 1.02 Å, facing 1 I at 2.90 Å (N–H···I 157°)", "I": "2 H at 2.90 Å (bonded to other atoms) and 2 Mg at 2.98 Å (Mg–I–Mg 91°)"}, "lowest_mixture_of_other_formulas": [{"formula": "NH4I", "space_group": "P4/nmm", "share_of_atoms": 0.545, "formation_energy_eV_per_atom": -0.499, "structure_is_from": "the Materials Project"}, {"formula": "Mg(NH2)2", "space_group": "I4_1/acd", "share_of_atoms": 0.318, "formation_energy_eV_per_atom": -0.614}, {"formula": "MgI2", "space_group": "P-3m1", "share_of_atoms": 0.136, "formation_energy_eV_per_atom": -1.223, "structure_is_from": "the Materials Project"}], "energy_above_that_mixture_meV_per_atom": -83}, "structure": {"cell": {"a": 8.918, "b": 8.704, "c": 4.268, "beta": 90.98}, "sites": [["Mg", "2a", 0, 0, 0], ["N", "4i", 0.2387, 0, 0.0033], ["H", "4i", 0.2838, 0, 0.7857], ["H", "8j", 0.216, 0.4069, 0.8846], ["I", "4h", 0, 0.2393, 0.5]], "relaxed_in": "r²SCAN+rVV10", "before_relaxation": {"source": "a guess, made by putting other elements into another crystal's structure, and relaxing or resizing it with learned potentials", "space_group": "C2/m", "cell": {"a": 8.858, "b": 9.121, "c": 4.315, "beta": 92.84}, "sites": [["Mg", "2a", 0, 0, 0], ["N", "4i", 0.2407, 0, 0.0089], ["H", "4i", 0.283, 0, 0.7942], ["H", "8j", 0.213, 0.4111, 0.8797], ["I", "4h", 0, 0.23, 0.5]]}}, "notes_on_the_results": {"notes": ["Through its 2 N and 4 I, Mg shares edges with 2 Mg.", "The strongest bonds, judged by their lengths, form chains, and the shortest contact between those is H–I at 2.90 Å. Between atoms other than H it is N–I at 3.86 Å.", "The relaxed crystal is itself among the listed phases, one built by analogy with a form of MgN₂H₆Cl₂.", "No moments survive from a start with parallel spins.", "The band gap is indirect, from the zone-boundary point k = (1, 0, −0.5) to Γ. The least direct gap lies at Γ. Here k is in the reciprocal axes of the conventional cell."]}, "run_times": {"relaxation_and_ground_state": ["The learned potential PET-MAD, first guess at the structure, which DFT may not use (11 atoms): 12 s on 4 vCPUs (Intel Xeon).", "r²SCAN+rVV10 single point, 2 runs (11 atoms): 7 s (40 k-points) and 10 s (54 k-points, spin-polarised) on 4 vCPUs (AMD EPYC).", "r²SCAN+rVV10 relaxation, 2 runs (11 atoms): 9 s (216 k-points, 2 steps) and 10 s (54 k-points, 8 steps) on 16 vCPUs (AMD EPYC).", "r²SCAN+rVV10 single point with band energies (11 atoms, 54 k-points, bands at 121 k-points): 7 s on 16 vCPUs (AMD EPYC).", "r²SCAN+rVV10 single point with band energies, 2 runs (11 atoms, 54 k-points): 8 s (bands at 21 k-points) and 9 s (bands at 11 k-points) on 4 vCPUs (AMD EPYC).", "r²SCAN+rVV10+SOC single point with band energies, 2 runs (11 atoms, 40 k-points): 4 s (bands at 9 k-points) and 7 s (with a search for the band edges over many further k-points) on 16 vCPUs (AMD EPYC).", "Together these used 13 vCPU-minutes."]}}